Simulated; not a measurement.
{"formula": "Rh2IrZn", "space_group": "P4/mmm", "property": "electric field gradients and quadrupole couplings", "method": {"name": "r²SCAN", "program": "dft", "known_error": "These runs use's own PAW data, which differ from the ground state's."}, "notes": ["The gradients are for atoms at rest. Vzz is the tensor's principal value of largest size. A coupling is the size of eQVzz/h, for the isotope's tabulated quadrupole moment Q (Stone, IAEA, INDC(NDS)-0833, 2021).", "Spin–orbit coupling is left out, which can move the gradients at and beside Ir. In our tests it moved some heavy elements' by next to nothing, and Bi's in Bi₂Se₃ by over half."], "caution": "Some of these results are doubtful; see the notes after them.", "structure": {"cell": {"a": 2.728, "c": 7.38}, "sites": [["Rh", "2g", 0, 0, 0.2509], ["Ir", "1c", 0.5, 0.5, 0], ["Zn", "1d", 0.5, 0.5, 0.5]], "relaxed_in": "r²SCAN", "starting_structure": "a calculated one from the Alexandria database"}, "values": {"sites": {"Rh": {"Vzz_1e21_V_per_m2": 1.81, "asymmetry": 0.0}, "Ir": {"Vzz_1e21_V_per_m2": -6.54, "asymmetry": 0.0, "Vzz_axis": "along c", "isotope": "191Ir", "quadrupole_coupling_size_MHz": 129, "highest_NQR_line_MHz": 64.6}, "Zn": {"Vzz_1e21_V_per_m2": -2.63, "asymmetry": 0.0, "isotope": "67Zn", "quadrupole_coupling_size_MHz": 7.75, "highest_NQR_line_MHz": 2.33}}}, "ground_state": {"method": "r²SCAN", "program": "dft", "energy_above_hull_meV_per_atom": 46, "magnetic_order": "none"}, "notes_on_the_results": {"notes": ["By Löwdin's projections in the DFT code, Ir's d orbitals hold 7.83 electrons, and dxy + dx²−y² − (dxz + dyz)/2 − dz² is −0.07, with z along the axis of Vzz. These counts move charge from anions to cations, so they compare only between sites with like neighbours, and to about 0.03 electron. A positive imbalance makes Vzz more positive, but uneven p orbitals, which aren't counted, often outweigh it.", "The gradient at Ir is less sure than the known error says.", "At Rh and Zn, a coarser mesh of k-points may change the gradient by up to a quarter, or by 0.04 × 10²¹ V/m² where it is small."]}, "run_times": {"this_property": ["r²SCAN single point with electric field gradients (4 atoms, 18,000 k-points): 27 s on 4 vCPUs (AMD EPYC).", "r²SCAN single point with electric field gradients on a coarser k-mesh as a check (4 atoms, 7,056 k-points): 39 s on 4 vCPUs (Intel Xeon).", "r²SCAN single point (4 atoms, 3,888 k-points): 32 s on 4 vCPUs (Intel Xeon).", "Together these used 6.5 vCPU-minutes."]}}